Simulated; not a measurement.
{"formula": "CaZn11Ga", "space_group": "C2/m", "property": "plasma frequency and Fermi velocity", "method": {"name": "r²SCAN", "program": "The DFT code and BoltzTraP2 26.3.1", "known_error": "In our tests on 28 metals, its plasma frequencies missed the measured ones by 13% in the median and were mostly too high, most of all in the magnets Fe and FeSn, at 1.7 and 2.6 times the measured."}, "notes": ["BoltzTraP2 interpolated the bands from 2215 irreducible k-points. The sums over the Fermi surface are at 300 K, without spin–orbit coupling. The plasma frequency is Drude's, unscreened. All electrons are taken to have one mean free path λ, which isn't calculated. Correlations that make electrons heavier are left out."], "structure": {"cell": {"a": 5.195, "b": 12.462, "c": 6.749, "beta": 112.45}, "sites": [["Ca", "2a", 0, 0, 0], ["Zn", "2c", 0, 0, 0.5], ["Zn", "4e", 0.25, 0.25, 0], ["Zn", "8j", 0.1126, 0.389, 0.2192], ["Zn", "8j", 0.1644, 0.1791, 0.3542], ["Ga", "2d", 0, 0.5, 0.5]], "relaxed_in": "r²SCAN", "starting_structure": "a calculated one from the Alexandria database"}, "values": {"plasma_frequency_eV": 5.73, "rms_fermi_velocity_1e5_m_per_s": 9.89, "resistivity_times_mean_free_path_1e-16_ohm_m2": 15.9, "lowest_plasma_frequency_eV": 4.93, "highest_plasma_frequency_eV": 6.98, "resistivity_times_mean_free_path_along_best_axis_1e-16_ohm_m2": 11.4, "resistivity_times_mean_free_path_along_worst_axis_1e-16_ohm_m2": 20.1}, "ground_state": {"method": "r²SCAN", "program": "dft", "energy_above_hull_meV_per_atom": 61, "magnetic_order": "none"}, "notes_on_the_results": {"notes": ["The plasma frequency is 6.98 eV along a, 5.04 normal to the ab plane and 4.93 along b, with a root mean square of 5.73. On their own k-mesh, these sums have 0.20 states per eV and atom at the Fermi level.", "The resistivity times λ is 11.4 × 10⁻¹⁶ Ω m² along a, 19.4 normal to the ab plane and 20.1 along b, with a harmonic mean of 15.9."]}, "run_times": {"this_property": ["r²SCAN single point with band energies, 7 runs (13 atoms, 240 k-points): from 13 s (bands at 318 k-points) to 54 s (bands at 2,215 k-points) on 16 vCPUs (AMD EPYC), summing to 3.1 min.", "BoltzTraP2, band interpolation and Boltzmann transport, 4 runs (13 atoms, 6 bands): from 10 s (125 irreducible k-points) to 29 s (2,215 irreducible k-points) on 4 vCPUs (AMD EPYC), summing to 65 s.", "Together these used 54 vCPU-minutes."]}}